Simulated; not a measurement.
{"formula": "Ca2Al2O5", "space_group": "Fmmm", "property": "point defect", "of": {"defect": "interstitial Al"}, "method": {"name": "DD-RSH-CAM supercell at one k-point, with the atoms held where r²SCAN left them after a search in PBEsol, and corrected for its size", "program": "VASP 6.6.1, with our DFT code for the band gap and the permittivities, and pydefect 0.10.1 for the correction"}, "notes": ["Charges from +3 to +1 were calculated, in a supercell of 90 atoms whose images lie 11.0 Å apart. There, at one mean-value k-point, away from Γ, VASP relaxed nine defect structures with PBEsol, and then, with r²SCAN, the best at each charge that the defect held. A relaxation stops, often at its first step in the second functional, once it is predicted to gain under 4 meV more in the first or 8 meV in the second, and that gain is counted. One that runs out of steps may have up to 50 meV left. The size correction (after Kumagai and Oba) uses a static permittivity of 9.8 to 11.7 by axis.", "Only its likeliest places were calculated, so a lower one may have been missed. Only the nearest neighbours are listed, so longer bonds may be left out.", "In our tests on nine oxides of Zn, Cd or main-group metals, DD-RSH-CAM's gap was always wider than the measured one, by 0.7 eV on average. So this gap may be too wide, and levels may lie nearer one edge or both than is given.", "The remaining notes are on the crystal's structure and ground state.", "The crystal lies 28 meV per atom above another structure of this formula, a measured one (COD 9002389) in space group Ima2.", "The gap in r²SCAN is typically 20 to 30% too narrow, by our tests."], "caution": "Some of these results are doubtful; see the notes after them.", "structure": {"cell": {"a": 7.439, "b": 7.616, "c": 14.447}, "sites": [["Ca", "16m", 0, 0.227, 0.1437], ["Al", "8d", 0.25, 0, 0.25], ["Al", "8g", 0.3232, 0, 0], ["O", "8f", 0.25, 0.25, 0.25], ["O", "8h", 0, 0.3356, 0], ["O", "8i", 0, 0, 0.2619], ["O", "16n", 0.2185, 0, 0.1082]], "relaxed_in": "r²SCAN", "starting_structure": "a calculated one from the Alexandria database"}, "values": {"host_band_gap_eV": 6.96, "stable_charges": null, "transition_levels": [{"charges": "+3/+1", "above_valence_band_eV": null, "below_conduction_band_eV": null}, {"charges": "+1/0", "above_valence_band_eV": null, "below_conduction_band_eV": null}]}, "ground_state": {"method": "r²SCAN", "program": "our DFT code", "energy_above_hull_meV_per_atom": 28, "magnetic_order": "none"}, "notes_on_the_results": {"notes": ["VASP then ran DD-RSH-CAM on two of the defect's structures and on the perfect cell, with the atoms held. Those are the states that were stable in r²SCAN or might become so, and the hybrid hasn't tested any other charge. The valence-band top is the perfect cell's highest level, moved by r²SCAN's step from its k-point to the true top, and the gap of 7.0 eV is DD-RSH-CAM's by our DFT code. DD-RSH-CAM's share of exact exchange falls from 100% at short range to 31% at long range, which is the inverse of the crystal's electronic permittivity, and is half way between at 0.3 Å.", "The study in r²SCAN has these doubts. No charge more negative than +1 was calculated. The defect may rearrange again to take more carriers, so which of those are stable isn't known. The hybrid ran only on its structures, so a level beside a charge of 0 isn't settled here either.", "As the Fermi level rises through the gap, the defect's charge seems to go from +3 to +1, then 0. (+3/+1) isn't settled: at a charge of +2, the search for a trapped electron found only one that has at most a quarter of its orbital on any one atom, and whose depth this method can't give. Whatever that state's energy, the charges +3 and +1 cross 5.82 eV above the valence-band top and 1.14 eV below the conduction-band bottom. The charge of +1 may not be stable at all, since the state at a charge of +2 may lie lower. (+1/0) isn't settled: at a charge of 0, its electron might trap itself in so polar a crystal, and no distortion that would trap it was calculated. It isn't known whether the defect can turn negative.", "Counting from the valence-band top, the study from r²SCAN's energies, in HSE06's gap of 5.2 eV, has (+3/+1) unsettled at 4.35 eV; (+1/0) not settled. Not all of that study's levels are settled.", "At a charge of +3, it has 5 O at 1.86 to 1.92 Å. At a charge of +1, it has 3 O at 1.78 to 1.84 Å, and one Al atom has moved 1.4 Å away from it."], "on_the_method": {"known_error": "This sort of defect wasn't checked systematically, but donors' levels deeper than 0.1 eV were 0.4 eV from measured ones on average, and anion vacancies' 0.2 eV."}}, "run_times": {"this_property": ["Our DFT code, r²SCAN DFPT permittivity and Born charges with their ground state (18 atoms, 45 k-points, further k-points of its own for the field's response): 13 s on 16 vCPUs (AMD EPYC).", "Our DFT code, RPA@r²SCAN dielectric matrix at one q-point with its ground state (18 atoms, 3 k-points, 854 empty bands, 150 eV screening cutoff): 12 s on 16 vCPUs (Intel Xeon).", "Our DFT code, DD-RSH-CAM single point (18 atoms, 32 k-points): 27 s on 16 vCPUs (AMD EPYC).", "Our DFT code, r²SCAN single point (18 atoms, 45 k-points): 8 s on 4 vCPUs (AMD EPYC).", "Our DFT code, HSE06 single point (18 atoms, 32 k-points): 25 s on 16 vCPUs (AMD EPYC).", "Our DFT code, r²SCAN single point with band energies (18 atoms, 96 k-points, bands at 4 k-points): 15 s on 4 vCPUs (AMD EPYC).", "Our DFT code, r²SCAN DFPT Γ-point phonons, permittivity and Born charges with their ground state (18 atoms, 45 k-points, further k-points of its own for the field's response): 24 s on 16 vCPUs (AMD EPYC).", "pydefect, finite-size charge corrections, 21 runs: 2 to 3 s each on 4 vCPUs, summing to 45 s.", "Its runs, timed or not, include those on the perfect crystal, and the semilocal search for the defect's structures."]}}